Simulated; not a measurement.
{"formula": "Cu2CdSiS4", "space_group": "I-42m", "property": "Seebeck coefficient against doping and temperature", "of": {"carriers": "holes"}, "method": {"name": "Boltzmann equation at a constant relaxation time, on HSE06's bands with spin–orbit coupling", "program": "The DFT code and BoltzTraP2 26.3.1", "known_error": "In our only tests with gaps over 1 eV in r²SCAN, on three oxides and TiCoSb, whose gaps reach 2.2 eV, it fell short of all 14 measured coefficients, typically by a third. Our tests had bands that were fitted to HSE06's levels at fewer k-points."}, "notes": ["Each mass is that of one parabolic band with as many holes and the same conductivity or Seebeck coefficient.", "The values without an axis are for grains of all orientations side by side.", "While one sign of carrier conducts, the coefficient depends on how the relaxation time changes with energy, and not on its length. The second set of values has scattering in proportion to the density of states, which in doped crystals missed measurements by more, nearly always falling short, and sometimes had the wrong sign.", "Doping only moves the Fermi level in the static crystal's bands, which is crude at 10²¹ per cm³. Phonon drag and polarons are left out, and whether the crystal can be so doped or so heated isn't calculated.", "The remaining notes are on the crystal's structure and ground state.", "r²SCAN puts Cu's and Ag's filled d levels too high, so such a compound's gap is typically 0.6 to 1.1 eV too narrow, and can close."], "structure": {"cell": {"a": 5.457, "c": 10.252}, "sites": [["Cu", "4d", 0, 0.5, 0.25], ["Cd", "2a", 0, 0, 0], ["Si", "2b", 0, 0, 0.5], ["S", "8i", 0.2186, 0.2186, 0.3705]], "relaxed_in": "r²SCAN", "starting_structure": "a calculated one from the Alexandria database"}, "values": {"net_doping_per_cm3": [1e+18, 1e+19, 1e+20, 1e+21], "seebeck_coefficient_microvolt_per_K": {"300 K": [625, 428, 242, 95], "600 K": [740, 542, 347, 171], "900 K": [800, 602, 404, 216]}, "seebeck_coefficient_with_scattering_by_density_of_states_microvolt_per_K": {"300 K": [512, 319, 158, 41], "600 K": [644, 446, 255, 92], "900 K": [714, 516, 320, 141]}, "seebeck_coefficient_by_axis_microvolt_per_K": {"a": {"300 K": [625, 428, 243, 100], "600 K": [747, 549, 354, 179], "900 K": [807, 609, 411, 222]}, "c": {"300 K": [624, 428, 240, 85], "600 K": [726, 528, 332, 153], "900 K": [783, 585, 387, 199]}}, "conductivity_over_relaxation_time_1e18_per_ohm_m_s": {"300 K": [0.026, 0.26, 2.7, 26], "600 K": [0.025, 0.25, 2.5, 23], "900 K": [0.022, 0.22, 2.2, 20]}, "conductivity_over_relaxation_time_by_axis_1e18_per_ohm_m_s": {"a": {"300 K": [0.026, 0.26, 2.6, 27], "600 K": [0.025, 0.25, 2.5, 24], "900 K": [0.023, 0.23, 2.3, 22]}, "c": {"300 K": [0.027, 0.27, 2.7, 26], "600 K": [0.024, 0.24, 2.4, 21], "900 K": [0.02, 0.2, 1.9, 18]}}, "fermi_level_below_the_valence_band_top_eV": {"300 K": [-0.1, -0.04, 0.02, 0.14], "600 K": [-0.29, -0.17, -0.04, 0.1], "900 K": [-0.5, -0.32, -0.14, 0.06]}, "conductivity_mass_in_electron_masses": {"300 K": [1.1, 1.1, 1.1, 1.1], "600 K": [1.1, 1.1, 1.1, 1.2], "900 K": [1.3, 1.3, 1.3, 1.4]}, "seebeck_mass_in_electron_masses": {"300 K": [2.8, 2.8, 3.0, 3.4], "600 K": [3.4, 3.4, 3.4, 3.7], "900 K": [3.6, 3.6, 3.6, 3.7]}, "highest_power_factor_over_relaxation_time_1e10_W_per_m_K2_s": {"300 K": 24, "600 K": 68, "900 K": 95}, "doping_at_that_power_factor_per_cm3": {"300 K": 1e+21, "600 K": 1e+21, "900 K": 1e+21}, "seebeck_coefficient_at_that_power_factor_microvolt_per_K": {"300 K": 95, "600 K": 171, "900 K": 216}, "with_a_coefficient_of_at_least_100_microvolt_per_K": {"highest_power_factor_over_relaxation_time_1e10_W_per_m_K2_s": {"300 K": 24}, "doping_at_that_power_factor_per_cm3": {"300 K": 9e+20}, "seebeck_coefficient_at_that_power_factor_microvolt_per_K": {"300 K": 101}}, "gap_of_these_bands_eV": 2.3}, "ground_state": {"method": "r²SCAN", "program": "dft", "energy_above_hull_meV_per_atom": 0, "magnetic_order": "none"}, "notes_on_the_results": {"notes": ["HSE06's levels were calculated at every k-point. A rough fit to them, from r²SCAN's bands, served only to choose the first of those k-points.", "The bands have a gap of 2.30 eV, against a gap of 1.38 eV in r²SCAN with spin–orbit coupling.", "Within 0.3 eV of their top, the valence bands have maxima at Γ (one valley), at Γ (one valley, 0.03 eV lower), at Γ (one valley, 0.06 eV lower), at the zone-boundary point k = (0.5, 0.5, 0) (2 valleys, 0.14 eV lower) and further off at other points. Here k is in the reciprocal axes of the conventional cell. Valleys with a barrier of under 15 meV between them count as one. Where two bands cross, the interpolation can make the crossing look like a valley.", "The sums count the calculated bands' states within 1.2 eV of the band edges, with BoltzTraP2's limit on the Fermi function's argument (fd._FD_XMAX) set to 60. For the second set, our script finds the mean squared velocity at each energy in bins of 0.005 meV, on up to eight randomly shifted k-meshes.", "BoltzTraP2 interpolated the bands from 199 k-points that symmetry leaves distinct, and misses further points near the edges by about 1 meV. As a check, the sums were repeated with those further points in the interpolation, with other random shifts. That changes the given tables of Seebeck coefficients and conductivities by 2% or less, with a coefficient's size taken as at least 86 μV/K and at most 500.", "The highest power factor is sought among the dopings of 10¹⁷ to 10²¹ per cm³ that give the coefficient the carriers' own sign, and leave the Fermi level within 0.5 eV of the gap. At 300, 600 and 900 K it is still rising at one of those limits. At 300 K its coefficient is under 100 μV/K in size, so the carriers' own conduction of heat would leave a poor thermoelectric."]}, "run_times": {"this_property": ["r²SCAN+SOC single point with band energies, 3 runs (8 atoms, 75 k-points): from 10 s (bands at 30 k-points) to 22 s (bands at 99 k-points) on 16 vCPUs (AMD EPYC), summing to 50 s.", "r²SCAN+SOC single point with band energies, 3 runs (8 atoms, 75 k-points): from 14 s (bands at 8 k-points) to 19 s (bands at 16 k-points) on 4 vCPUs (AMD EPYC), summing to 50 s.", "Gaussian-process model of a hybrid's correction to the bands, 3 runs: 2 to 3 s each on 4 vCPUs (AMD EPYC), summing to 7 s.", "HSE06+SOC single point with band energies, 2 runs (8 atoms, 3×3×3 k-mesh, light settings): 64 s (bands at 20 k-points) and 79 s (bands at 25 k-points) on 16 vCPUs (AMD EPYC).", "HSE06+SOC single point with band energies, 3 runs (8 atoms, 3×3×3 k-mesh, light settings): from 64 s (bands at 2 k-points) to 17 min (bands at 220 k-points) on 16 vCPUs (Intel Xeon), summing to 21 min.", "BoltzTraP2, band interpolation and Boltzmann transport, 2 runs (8 atoms, 12 bands): 17 s (227 irreducible k-points) and 18 s (199 irreducible k-points) on 4 vCPUs (AMD EPYC).", "BoltzTraP2, band interpolation and search for valleys (8 atoms, 12 bands, 199 irreducible k-points): 4 s on 4 vCPUs (AMD EPYC).", "Together these used 6.6 vCPU-hours."]}}